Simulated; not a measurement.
{"formula": "LiB13C2", "space_group": "Imma", "property": "point defect", "of": {"defect": "B vacancy", "site": ["B", "4e", 0, 0.25, 0.8641]}, "method": {"name": "r²SCAN supercell at one k-point, searched from several starting structures in PBEsol, corrected for its size, and set against HSE06's band edges", "program": "VASP 6.6.1, with our DFT code for the band edges and the permittivity, and pydefect 0.10.1 for the correction"}, "notes": ["The remaining notes are on the crystal's structure and ground state.", "The gap in r²SCAN is typically 20 to 30% too narrow, by our tests."], "caution": "Some of these results are doubtful; see the notes after them.", "structure": {"cell": {"a": 5.664, "b": 10.81, "c": 8.028}, "sites": [["Li", "4e", 0, 0.25, 0.1962], ["B", "4e", 0, 0.25, 0.8641], ["B", "8h", 0, 0.0738, 0.6772], ["B", "8h", 0, 0.1667, 0.4878], ["B", "16j", 0.1604, 0.0689, 0.3408], ["B", "16j", 0.2469, 0.0717, 0.9485], ["C", "8h", 0, 0.1193, 0.8704]], "relaxed_in": "r²SCAN", "starting_structure": "a calculated one from the Materials Project"}, "values": {"host_band_gap_eV": 3.39, "stable_charges": [1, 0, -1], "further_charges_may_be_stable": true, "transition_levels": [{"charges": "+1/0", "above_valence_band_eV": 0.65, "below_conduction_band_eV": 2.74}, {"charges": "0/-1", "above_valence_band_eV": 1.03, "below_conduction_band_eV": 2.36}], "formation_energy_with_fermi_level_at_valence_band_top_eV": {"+1": 1.53, "0": 2.18, "-1": 3.21}, "formation_energy_with_fermi_level_in_mid_gap_eV": 1.52, "growth_for_these_energies": {"favours_the_defect": "most", "chemical_potentials_from_elements_at_0_K_eV": {"B": -0.12}, "in_equilibrium_with": ["solid LiB₆C from the Materials Project", "solid B₄C from the Materials Project"]}, "opposite_growth": {"chemical_potentials_from_elements_at_0_K_eV": {"B": 0.0}, "in_equilibrium_with": ["elemental B"], "adds_to_formation_energy_eV": 0.12}, "unpaired_electrons": {"+1": 0, "0": 1, "-1": 0}, "capture_of_a_carrier": {"charge_before": 0, "captures": "electron", "zero_phonon_line_eV": 2.36, "relaxation_energy_eV": 0.59, "mean_phonon_energy_meV": 54, "huang_rhys_factor": 10.9, "classical_barrier_to_nonradiative_capture_eV": 1.32, "emission_peak_if_radiative_eV": 1.77, "emission_width_at_300_K_eV": 0.48}}, "ground_state": {"method": "r²SCAN", "program": "our DFT code", "energy_above_hull_meV_per_atom": 0, "magnetic_order": "none"}, "notes_on_the_results": {"notes": ["Charges from +3 to −1 were calculated, in a supercell of 128 atoms whose images lie 9.8 Å apart. There, at one mean-value k-point, away from Γ, VASP relaxed 16 defect structures with PBEsol, and then, with r²SCAN, the best at each charge that the defect held. A relaxation stops, often at its first step in the second functional, once it is predicted to gain under 4 meV more in the first or 8 meV in the second, and that gain is counted. One that runs out of steps may have up to 50 meV left. The size correction (after Kumagai and Oba) uses a static permittivity of 9.3 to 19.3 by axis. Of three sites it is on the one that is lowest at a charge of +1, by 2.00 and 2.04 eV in PBEsol. Its other charges were started only there, and on another site its levels may differ. Of the five sites that B has, only three were calculated.", "Aligned by the mean electrostatic potential, HSE06's valence-band top lies 0.48 eV below r²SCAN's, and its conduction-band bottom 0.10 eV above r²SCAN's, whose gap is 2.81 eV with the supercell's settings. Unless it is said below, a deep level stays put while those edges move, so its depth changes by that edge's shift.", "At a charge of +1, its 2 nearest C (at first 1.41 Å away) move about 0.2 Å outwards. At a charge of 0, with one unpaired electron and 57% of the atoms' spin on two C, its 2 nearest C (at first 1.41 Å away) move about 0.05 Å outwards. At a charge of −1, its 2 nearest C (at first 1.41 Å away) move about 0.3 Å inwards.", "At a charge of 0 the defect can capture an electron from the conduction-band bottom, which frees 2.36 eV. The atoms then move, by 2.0 amu^½ Å in mass-weighted distance, and give 0.59 eV to phonons, so the emission peaks at 1.77 eV. Of that relaxation, 0.10 eV is the correction for the cell's size, mostly for the ions' polarisation beyond it. The motion and its forces are only those within the cell. By the forces that set off that motion, the phonons' mean energy is 54 meV, and so the Huang–Rhys factor is 11. That makes the band 0.42 eV wide at half its height in the cold, and 0.48 eV at 300 K. The two states' parabolas cross 1.3 eV up, which is the classical barrier to capture without light. Any error in HSE06's gap passes into these energies. Stiff modes rule the phonons' mean energy, so the Huang–Rhys factor is a lower bound. In our tests in GaN, this method's emission peaks were 0.15 to 0.9 eV too low.", "A separate search, for the crystal's doping limits, found this defect lower, with a formation energy at the valence-band top of 8.30 eV at a charge of −3, though perhaps on another site. So a stable charge or a level may be missing or wrong here.", "With the Fermi level less than 0.18 eV below the conduction-band bottom its energy is below zero, so it would form until it had pushed the Fermi level back.", "HSE06 often makes so wide a gap too narrow, by a few tenths of an eV or, in the widest, by over 2 eV, so levels may lie further from one edge or both than is given, and one just inside the true gap may be missed. The edges' error also passes into the formation energies of charged states, and of those with a shallow or localised carrier."], "on_the_method": {"known_error": "This sort of defect wasn't checked systematically, but donors' levels deeper than 0.1 eV were 0.4 eV from measured ones on average, and anion vacancies' 0.6 eV; formation energies were 0.5 eV off for Schottky and Frenkel pairs, nearly all in halides, and a like calculation of neutral oxygen vacancies was 0.8 eV off."}}, "run_times": {"this_property": ["Our DFT code, r²SCAN single point (32 atoms, 45 k-points): 7 s on 4 vCPUs (Intel Xeon).", "Our DFT code, HSE06 single point with band energies (32 atoms, 45 k-points, bands at 4 k-points): 1.7 min on 16 vCPUs (AMD EPYC).", "Our DFT code, r²SCAN single point with band energies (32 atoms, 75 k-points, bands at 4 k-points): 9 s on 4 vCPUs (Intel Xeon).", "Our DFT code, r²SCAN DFPT Γ-point phonons, permittivity and Born charges with their ground state (32 atoms, 45 k-points, further k-points of its own for the field's response): 51 s on 16 vCPUs (AMD EPYC).", "Our DFT code, r²SCAN DFPT Γ-point phonons with their ground state (32 atoms, 160 k-points): 94 s on 16 vCPUs (AMD EPYC).", "pydefect, finite-size charge corrections, 17 runs: 2 to 4 s each on 4 vCPUs, summing to 51 s.", "Its runs, timed or not, include those on the perfect crystal, and any on an element, but not those behind its hull of competing phases."]}}